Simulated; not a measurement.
{"formula": "Hf3Ni3Sb4", "space_group": "I-43d", "property": "effective masses", "method": {"name": "r²SCAN without spin–orbit coupling or phonons, as the bare bands' conductivity masses, averaged over each edge's carriers at 300 K", "program": "The DFT code and BoltzTraP2 26.3.1", "known_error": "We have no test on the edges of a gap that may lie between d levels, whose masses depend strongly on the functional."}, "notes": ["The distance to the next band is the least at one k-point, among the states within 0.1 eV of the edge.", "Spin–orbit coupling on its heavy atoms can change the masses markedly.", "Coordinates of k are in the reciprocal axes of the conventional cell."], "caution": "The crystal's structure or ground state is in some doubt; see the notes after the results.", "structure": {"cell": {"a": 9.045}, "sites": [["Hf", "12a", 0.375, 0, 0.25], ["Ni", "12b", 0.875, 0, 0.25], ["Sb", "16c", 0.0818, 0.0818, 0.0818]], "relaxed_in": "r²SCAN", "starting_structure": "a calculated one from the Materials Project"}, "values": {"electron_mass_mₑ": 0.45, "electron_density_of_states_mass_mₑ": 0.72, "effective_density_of_conduction_states_at_300_K_per_cm3": 1.5e+19, "conduction_bottom_at": "Γ", "distance_to_the_next_conduction_band_eV": 0.0, "hole_mass_mₑ": 2.0, "hole_density_of_states_mass_mₑ": 11, "effective_density_of_valence_states_at_300_K_per_cm3": 9e+20, "valence_top_at": "near k = (0.33, 0.14, 0.1)", "distance_to_the_next_valence_band_eV": 0.0}, "ground_state": {"method": "r²SCAN", "program": "dft", "energy_above_hull_meV_per_atom": 47, "magnetic_order": "none"}, "notes_on_the_results": {"notes": ["Two bands meet at the conduction bottom, to within 5 meV.", "The remaining notes are on the crystal's structure and ground state.", "Without spin–orbit coupling, a narrow gap in r²SCAN of a compound of Sb, Te, Hg or Tl can be too wide as well as too narrow."]}, "run_times": {"this_property": ["r²SCAN single point with band energies, 3 runs (20 atoms, 4×4×4 k-mesh): from 19 s (bands at 16 k-points) to 75 s (bands at 25 k-points) on 4 vCPUs, summing to 2.0 min.", "r²SCAN single point with band energies, 4 runs (20 atoms, 4×4×4 k-mesh): from 31 s (bands at 84 k-points) to 4.3 min (bands at 320 k-points) on 16 vCPUs, summing to 8.6 min.", "BoltzTraP2, band interpolation and Boltzmann transport (20 atoms, 7 bands, 264 irreducible k-points): 8 s on 4 vCPUs (AMD EPYC).", "Together these used 2.4 vCPU-hours."]}}